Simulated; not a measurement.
{"formula": "Ta10SeS3", "space_group": "P4mm", "property": "electric field gradients and quadrupole couplings", "method": {"name": "r²SCAN+rVV10", "program": "dft", "known_error": "In our tests on 74 crystals, 83 quadrupole couplings of various elements lay typically 10% from the measured ones, and within 25% four times in five, though small ones can be far off."}, "notes": ["The gradients are for atoms at rest. Vzz is the tensor's principal value of largest size. A coupling is the size of eQVzz/h, for the isotope's tabulated quadrupole moment Q (Stone, IAEA, INDC(NDS)-0833, 2021). A site's number counts its element's sites in the structure's order.", "Spin–orbit coupling is left out, which can move the gradients at and beside Ta. In our tests it moved some heavy elements' by next to nothing, and Bi's in Bi₂Se₃ by over half."], "caution": "Some of these results are doubtful; see the notes after them.", "structure": {"cell": {"a": 3.309, "c": 22.229}, "sites": [["Ta", "1a", 0, 0, 0], ["Ta", "1a", 0, 0, 0.1453], ["Ta", "1a", 0, 0, 0.4109], ["Ta", "1a", 0, 0, 0.5616], ["Ta", "1a", 0, 0, 0.7108], ["Ta", "1b", 0.5, 0.5, 0.0726], ["Ta", "1b", 0.5, 0.5, 0.2232], ["Ta", "1b", 0.5, 0.5, 0.4889], ["Ta", "1b", 0.5, 0.5, 0.634], ["Ta", "1b", 0.5, 0.5, 0.9252], ["Se", "1a", 0, 0, 0.8697], ["S", "1a", 0, 0, 0.2666], ["S", "1b", 0.5, 0.5, 0.3677], ["S", "1b", 0.5, 0.5, 0.7548]], "relaxed_in": "r²SCAN+rVV10", "starting_structure": "a calculated one from the Alexandria database"}, "values": {"sites": {"Ta1": {"Vzz_1e21_V_per_m2": 16.7, "asymmetry": 0.0, "isotope": "181Ta", "quadrupole_coupling_size_MHz": 1280, "highest_NQR_line_MHz": 274}, "Ta2": {"Vzz_1e21_V_per_m2": 9.27, "asymmetry": 0.0, "isotope": "181Ta", "quadrupole_coupling_size_MHz": 710, "highest_NQR_line_MHz": 152}, "Ta3": {"Vzz_1e21_V_per_m2": null}, "Ta4": {"Vzz_1e21_V_per_m2": 15.2, "asymmetry": 0.0, "isotope": "181Ta", "quadrupole_coupling_size_MHz": 1169, "highest_NQR_line_MHz": 250}, "Ta5": {"Vzz_1e21_V_per_m2": 3.57, "asymmetry": 0.0, "isotope": "181Ta", "quadrupole_coupling_size_MHz": 274, "highest_NQR_line_MHz": 58.6}, "Ta6": {"Vzz_1e21_V_per_m2": 12.0, "asymmetry": 0.0, "isotope": "181Ta", "quadrupole_coupling_size_MHz": 918, "highest_NQR_line_MHz": 197}, "Ta7": {"Vzz_1e21_V_per_m2": null}, "Ta8": {"Vzz_1e21_V_per_m2": 9.52, "asymmetry": 0.0, "isotope": "181Ta", "quadrupole_coupling_size_MHz": 730, "highest_NQR_line_MHz": 156}, "Ta9": {"Vzz_1e21_V_per_m2": 11.3, "asymmetry": 0.0, "isotope": "181Ta", "quadrupole_coupling_size_MHz": 863, "highest_NQR_line_MHz": 185}, "Ta10": {"Vzz_1e21_V_per_m2": 2.07, "asymmetry": 0.0, "isotope": "181Ta", "quadrupole_coupling_size_MHz": 158, "highest_NQR_line_MHz": 34.0}, "Se": {"Vzz_1e21_V_per_m2": 8.0, "asymmetry": 0.0}, "S1": {"Vzz_1e21_V_per_m2": 2.14, "asymmetry": 0.0, "Vzz_axis": "along c (towards a neighbouring Ta)", "isotope": "33S", "quadrupole_coupling_size_MHz": 3.59, "highest_NQR_line_MHz": 1.8}, "S2": {"Vzz_1e21_V_per_m2": 2.06, "asymmetry": 0.0, "Vzz_axis": "along c (towards a neighbouring Ta)", "isotope": "33S", "quadrupole_coupling_size_MHz": 3.46, "highest_NQR_line_MHz": 1.73}, "S3": {"Vzz_1e21_V_per_m2": 1.01, "asymmetry": 0.0, "Vzz_axis": "along c (towards a neighbouring Ta)", "isotope": "33S", "quadrupole_coupling_size_MHz": 1.69, "highest_NQR_line_MHz": 0.845}}}, "ground_state": {"method": "r²SCAN+rVV10", "program": "dft", "energy_above_hull_meV_per_atom": 30, "magnetic_order": "none"}, "notes_on_the_results": {"notes": ["In 10²¹ V/m², Vzz comes out as +0.54 (asymmetry 0.00) at Ta3 and +0.42 (asymmetry 0.00) at Ta7. That isn't given as a value, since it changes much with the k-points.", "By Löwdin's projections, S1's p orbital along the axis of Vzz holds 1.50 electrons, and the two across it 1.49 each on average; S2's p orbital along the axis of Vzz holds 1.50 electrons, and the two across it 1.49 each on average; S3's p orbital along the axis of Vzz holds 1.51 electrons, and the two across it 1.49 each on average. These counts move charge from anions to cations, so they compare only between sites with like neighbours, and to about 0.03 electron. In our tests an imbalance of under 0.2 electron followed the gradient poorly.", "At Ta1, Ta2, Ta4, Ta5, Ta6, Ta8, Ta9, Ta10 and Se, a coarser mesh of k-points may change the gradient by up to a quarter, or by 0.04 × 10²¹ V/m² where it is small."]}, "run_times": {"this_property": ["r²SCAN+rVV10 single point with electric field gradients, 2 runs (14 atoms): 19 s (484 k-points) and 25 s (784 k-points) on 16 vCPUs (AMD EPYC).", "r²SCAN+rVV10 single point (14 atoms, 484 k-points): 23 s on 16 vCPUs (AMD EPYC).", "Together these used 18 vCPU-minutes."]}}